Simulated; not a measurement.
{"formula": "CuSbS2", "space_group": "Pnma", "property": "the optical frequencies, with the atoms that move in each", "method": {"name": "lattice dynamics at Γ, starting from the crystal as relaxed in revPBE+D3", "program": "our DFT code", "run_in": "revPBE+D3", "as_run": ["Our DFT code calculated the vibrations at Γ by perturbation theory in revPBE+D3, for the relaxed crystal."], "in_general": "The harmonic frequencies at the zone centre of the primitive cell are calculated in the ground state's own method and magnetic order, for a metal or an insulator. They leave out the longitudinal shift, anharmonicity and the rest of the zone, so they can't show that a crystal is stable. Against 15 or more crystals' measurements, r²SCAN's and HSE06's highest frequency was typically 2 or 3% off, more if soft. Our DFT code gives the force constants, or VASP the forces on displaced atoms, from which our own scripts take them. The scripts impose the crystal's symmetry and the acoustic sum rule, and find the modes."}, "notes": ["Our DFT code calculated the vibrations at Γ by perturbation theory in revPBE+D3, for the relaxed crystal."], "values": {"lowest_optical_vibration_at_Γ_in_cm⁻¹": 25, "highest_vibration_at_Γ_without_the_longitudinal_shift_in_cm⁻¹": 364}, "structure": {"cell": {"a": 5.966, "b": 3.73, "c": 14.092}, "sites": [["Cu", "4c", 0.2463, 0.25, 0.1733], ["Sb", "4c", 0.2825, 0.25, 0.944], ["S", "4c", 0.1252, 0.25, 0.324], ["S", "4c", 0.3783, 0.25, 0.5952]], "relaxed_in": "revPBE+D3", "starting_structure": "a measured one from the Crystallography Open Database"}, "notes_on_the_results": {"notes": ["Optical vibrations at Γ in cm⁻¹, each with the element that has the largest share of its kinetic energy: 25 (74% Sb), 41 (62% Sb), 43 (89% Sb), 45 (89% Sb), 56 (50% Cu), 58 (47% Cu), 63 (69% Cu), 64 (81% Cu), 70 (47% Sb), 70 (82% Cu), 75 (68% Sb), 80 (51% Cu), 91 (48% Cu), 112 (69% Sb), 114 (68% Sb), 130 (65% Cu), 139 (75% Cu), 140 (51% Cu), 159 (71% Cu), 160 (54% Cu), 160 (40% Cu), 184 (69% S), 186 (94% S), 190 (71% S), 201 (76% S), 205 (75% S), 215 (85% S), 216 (88% S), 234 (89% S), 259 (81% S), 263 (74% S), 269 (86% S), 270 (78% S), 277 (83% S), 278 (83% S), 288 (82% S), 297 (83% S), 323 (88% S), 326 (89% S), 327 (88% S), 332 (91% S), 339 (88% S), 340 (93% S), 356 (89% S), 364 (87% S). In a polar crystal these are the transverse frequencies.", "Each element's frequency in cm⁻¹, if one of its atoms moved in every primitive cell, all in step, with the other atoms held, as a root mean square over sites and directions: Cu 147, Sb 129 and S 259. That leaves out the forces between an atom and its own copies, the nearest 3.7 Å away, so an atom that moved alone could be far faster. The root mean square of all the frequencies at Γ, with the three acoustic ones as zero, is 208 cm⁻¹."]}, "run_times": {"this_calculation": ["Our DFT code, revPBE+D3 DFPT Γ-point phonons with their ground state, 2 runs (16 atoms): 2.4 min (80 k-points) and 4.2 min (294 k-points) on 16 vCPUs (AMD EPYC)."]}}